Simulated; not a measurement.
{"formula": "Ta4Ir5Ga", "space_group": "Pmmm", "property": "orbital make-up of the electronic states", "method": {"name": "r²SCAN, with Löwdin's projections of the states", "program": "our DFT code", "known_error": "In our tests on 61 crystals, our DFT code and VASP agreed within 0.05 eV on a centre and 1 point on a share nine times in ten, but another choice of orbitals often changes a share by 10 to 60% of itself, and typically moves a centre by 0.1 eV, or by 0.3 for an early metal's d and 0.7 for a metal's p."}, "notes": ["Our DFT code projects the states on free atoms' orbitals, made orthogonal by Löwdin's method, and our own script averages over energy, so counts and shares are approximate.", "A shell's centre is the mean energy of the middle 80% of its filled states, over all its element's atoms, and its marks are the means around their 10% and 90% points. Its count includes its share of the bonds, so a formally empty shell has one too.", "Energies are from the Fermi level, and states are counted down to −12 eV, or −17 for Ta 5d, Ga 4s and Ga 4p. A shell may have gaps between its marks, so its centre is a mean and needn't be a level. Weight in a distant band can pull a mark far out, and the centre too.", "Densities of states are of both spins, and are converged to about 5%, except beside narrow peaks and in dips. Those at the Fermi level are averaged over about 0.1 eV, so beside a steep edge they take in its tail.", "The rest of the states lies in shells that aren't named, such as most elements' outer s, or in no orbital, as between the atoms. Most metals' empty p shells aren't projected on, so their neighbours' counts and shares take in part of that weight.", "These states are calculated without spin–orbit coupling, which would split Ir 5d and Ta 5d."], "structure": {"cell": {"a": 2.861, "b": 3.777, "c": 14.381}, "sites": [["Ta", "2q", 0, 0, 0.0998], ["Ta", "2q", 0, 0, 0.3042], ["Ir", "1f", 0.5, 0.5, 0], ["Ir", "2t", 0.5, 0.5, 0.2013], ["Ir", "2t", 0.5, 0.5, 0.4041], ["Ga", "1c", 0, 0, 0.5]], "relaxed_in": "r²SCAN", "starting_structure": "a calculated one from the Alexandria database"}, "values": {"filled_shells": {"Ta 5d": {"electrons_per_atom": 3.9, "centre_eV": -3.14, "lower_mark_eV": -6.0, "upper_mark_eV": -0.4}, "Ir 5d": {"electrons_per_atom": 7.9, "centre_eV": -3.46, "lower_mark_eV": -5.7, "upper_mark_eV": -1.3}, "Ga 4s": {"electrons_per_atom": 1.1, "centre_eV": -7.84, "lower_mark_eV": -10.4, "upper_mark_eV": -2.5}, "Ga 4p": {"electrons_per_atom": 2.3, "centre_eV": -4.63, "lower_mark_eV": -8.4, "upper_mark_eV": -1.0}}, "states_at_the_fermi_level_per_eV_per_atom": 0.63, "mean_states_per_eV_per_atom_in_ranges_from_the_fermi_level": {"−1.5 to 0 eV": 0.71, "−0.3 to 0 eV": 0.68, "0 to 0.3 eV": 0.58, "0 to 1.5 eV": 0.52}, "shares_at_the_fermi_level_percent": {"Ta 5d": 57, "Ir 5d": 30, "Ga 4p": 3, "the rest": 9}, "states_at_the_fermi_level_per_eV_per_atom_of_its_element": {"Ta 5d": 0.91, "Ir 5d": 0.38, "Ga 4s": 0.021, "Ga 4p": 0.2}}, "ground_state": {"method": "r²SCAN", "program": "our DFT code", "energy_above_hull_meV_per_atom": 56, "magnetic_order": "none"}, "notes_on_the_results": {"notes": ["Within 1.5 eV of the Fermi level the density of states, per eV and atom and averaged over about 0.1 eV, is highest (0.82) at −0.60 eV. Within 1.5 eV of the Fermi level it is lowest (0.43) at +1.05 eV."]}, "run_times": {"this_property": ["Our DFT code, r²SCAN single point with density of states (10 atoms, 360 k-points, 1,955-point k-mesh for the density of states): 29 s on 16 vCPUs (AMD EPYC)."]}}